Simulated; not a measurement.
{"molecule": "ZrF2(NMe2)2", "what": "The cross section and rate for the ionisation of bis(dimethylamido)difluorozirconium by electrons, with its polarisability, in the gas", "formula": "C4H12F2N2Zr", "ligands": {"NMe2": "dimethylamido"}, "about": "Each species is calculated as one molecule in vacuum, in its lowest form found. Molecules are chosen to fill series, and some have never been made.", "series": ["The ions of MF2(NMe2)2, in the gas", "The ions of Zr(NMe2)2X2, in the gas", "The ions of ZrF2X2, in the gas", "The ions of ZrFₙ(NMe2)2, in the gas", "The ions of ZrF₄₋ₙ(NMe2)ₙ, in the gas", "The ions of ZrF2(NMe2)ₙ, in the gas"], "method": {"structure": "The lowest form found of the neutral, a singlet, from starts that the learned potential OrbMol-v2 proposed. It was relaxed in ωB97X-D3(BJ), in PySCF.", "cross_section": "The binary-encounter-Bethe (BEB) model of Kim and Rudd (Phys. Rev. A 50, 3954), a formula with no fitted constant, on the binding and kinetic energies of Hartree–Fock orbitals from PySCF 2.15.1. Those are in def2-TZVP. The level with the largest share (99%) of the orbital that ωB97X-D3(BJ)'s ion lacks is moved to ωB97M-V's vertical ionisation energy, as is any that lies above that, and the others keep Hartree–Fock's energies, which are often too deep. The rates depend strongly on those levels, so they're rougher than the peak. It's the total over all the ions that a collision gives, but leaves out excitation followed by autoionisation. Orbitals of like energies are listed together. Atoms beyond Ne have that basis uncontracted, and SBKJC core potentials, after Huo and Kim (Chem. Phys. Lett. 319, 576). Ionisation from those cores is left out.", "on_G₀W₀'s_levels": "The same sum, on ωB97X-D3(BJ)'s orbitals in that basis, with their binding energies from PySCF's G₀W₀ (density-fitted, by analytic continuation), and with no level moved. Each estimates a band of the photoelectron spectrum, without spin–orbit coupling, though beyond about 20 eV a real band often breaks up into satellites. Levels that DFT puts deeper than 40 eV only keep DFT's energies, and are marked so. A level's make-up is Löwdin's, in the free atoms' orbitals.", "dipole_and_polarisability": "ωB97M-V without its VV10 term, in PySCF, with all electrons in x2c-TZVPPall and diffuse functions. The polarisability is the electronic part alone, from the dipole in small static fields."}, "checks_against_measurements": ["On 1 measured peak cross section of a transition metal's compound, BEB on Hartree–Fock's levels is off by 0.30 Å² (2.0%), but that is too few to judge. BEB on G₀W₀'s levels is off by 9.7%.", "The rates, and the cross sections away from the peak, aren't checked.", "On 23 measured first photoelectron bands of transition metals' compounds (mostly closed shells), G₀W₀ is off by a mean of 0.25 eV (2.6%) and at most 0.7 eV, which passes the limit of 5% that was set beforehand. Their deeper levels aren't checked.", "On 16 measured polarisabilities (of hydrides, halides, three metallocenes and OsO4), ωB97M-V is off by a mean of 0.31 Å³ (3.6%), which passes the limit of 6% that was set beforehand, as do its trends. It had no case like this one, so this counts as unchecked."], "vertical_ionisation_energy_eV": {"ωB97M-V": 8.39, "PBE0-D3(BJ)": 8.22, "r²SCAN-D4": 7.98, "B2GP-PLYP-D3(BJ)": 8.39}, "Hartree–Fock_orbitals_[binding_eV,kinetic_eV,electrons]": [[9.7, 40.5, 2, "moved to the ionisation energy"], [9.9, 39.8, 2], [12.5, 42.3, 2], [12.9, 43.6, 2], [14.3, 33.9, 4], [15.0, 27.5, 4], [16.1, 81.9, 2], [16.3, 64.7, 2], [16.5, 72.3, 2], [16.6, 55.1, 6], [17.1, 47.3, 6], [17.2, 55.5, 2], [17.3, 41.4, 2], [17.5, 35.7, 2], [22.7, 40.1, 4], [26.2, 36.8, 4], [32.1, 47.4, 4], [38.9, 85.6, 2], [39.8, 86.5, 2], [42.2, 40.3, 2], [43.7, 61.6, 4], [69.4, 27.7, 2], [306.4, 436.0, 8], [422.8, 601.9, 4], [714.0, 1013.4, 4]], "BEB_cross_section_Å²": {"10 eV": 0.291, "12 eV": 0.875, "15 eV": 2.02, "20 eV": 5.64, "30 eV": 12.0, "50 eV": 17.9, "70 eV": 19.8, "100 eV": 19.9, "200 eV": 16.6, "500 eV": 10.1, "1000 eV": 6.25}, "its_peak": {"eV": 86, "Å²": 20.1}, "BEB_rate_coefficient_for_Maxwellian_electrons_m³_per_s": {"kT = 2 eV": {"value": 4.7e-16, "with_the_methods'_highest_and_lowest_ionisation_energies": [4.7e-16, 5.7e-16]}, "kT = 3 eV": {"value": 3.4e-15, "with_the_methods'_highest_and_lowest_ionisation_energies": [3.4e-15, 3.7e-15]}, "kT = 5 eV": {"value": 2.2e-14, "with_the_methods'_highest_and_lowest_ionisation_energies": [2.2e-14, 2.3e-14]}, "kT = 10 eV": {"value": 1.2e-13, "with_the_methods'_highest_and_lowest_ionisation_energies": [1.2e-13, 1.2e-13]}}, "on_G₀W₀'s_levels": {"G₀W₀_levels_[binding_eV,kinetic_eV,electrons,make-up]": [[8.7, 42.6, 2, "65% N 2p"], [9.0, 41.4, 2, "64% N 2p"], [11.4, 44.6, 2, "45% N 2p"], [11.6, 48.0, 2, "40% N 2p"], [13.3, 36.4, 2, "50% C 2p, 32% H 1s"], [13.4, 48.6, 2, "39% C 2p, 28% F 2p"], [13.8, 70.3, 2, "72% F 2p"], [14.0, 38.2, 2, "48% C 2p, 31% H 1s"], [14.1, 69.6, 4, "74% F 2p"], [14.2, 55.2, 4, "47% F 2p, 29% C 2p"], [14.6, 78.7, 4, "84% F 2p"], [15.4, 35.7, 4, "46% C 2p, 26% N 2p"], [15.8, 28.3, 6, "50% C 2p, 24% H 1s"], [16.1, 29.0, 2, "48% C 2p, 23% H 1s"], [20.1, 41.2, 4, "32% H 1s, 22% C 2p"], [23.2, 38.0, 4, "47% C 2s, 31% H 1s"], [27.4, 48.0, 4, "41% N 2s, 27% C 2s"], [33.8, 102.1, 4, "79% F 2s"], [37.1, 40.3, 2, "94% Zr 4p"], [38.0, 46.6, 4, "82% Zr 4p"], [60.9, 27.7, 2, "96% Zr 4s", "DFT's"], [280.4, 435.5, 8, "99% C 1s", "DFT's"], [391.8, 601.4, 4, "100% N 1s", "DFT's"], [672.4, 1012.9, 4, "100% F 1s", "DFT's"]], "BEB_cross_section_Å²": {"10 eV": 0.345, "12 eV": 1.03, "15 eV": 2.7, "20 eV": 7.5, "30 eV": 14.8, "50 eV": 21.3, "70 eV": 23.1, "100 eV": 23.0, "200 eV": 19.0, "500 eV": 11.5, "1000 eV": 7.03}, "its_peak": {"eV": 82, "Å²": 23.3}, "BEB_rate_coefficient_for_Maxwellian_electrons_m³_per_s": {"kT = 2 eV": 5.8e-16, "kT = 3 eV": 4.3e-15, "kT = 5 eV": 2.8e-14, "kT = 10 eV": 1.5e-13}, "agreement": "Its first level, at 8.72 eV, is 4% above ωB97M-V's vertical ionisation energy. Its peak is 16% above that on Hartree–Fock's levels, and its rate at kT = 3 eV is 28% above theirs."}, "in_ωB97M-V": {"dipole_moment_D": 2.97, "mean_polarisability_Å³": 16.3}, "atoms_in_ωB97X-D3(BJ)_Å": "Zr 0.000 0.000 0.000; F -0.591 1.453 -1.130; F 0.636 0.638 1.719; C 1.770 -2.332 -1.281; N 1.534 -0.959 -0.892; C 2.645 -0.067 -1.176; H 2.651 -2.757 -0.761; H 0.895 -2.952 -1.032; H 1.951 -2.423 -2.370; H 3.565 -0.364 -0.637; H 2.408 0.967 -0.858; H 2.875 -0.022 -2.258; C -1.164 -2.333 1.304; N -1.446 -1.374 0.249; C -2.717 -1.576 -0.414; H -0.185 -2.117 1.774; H -1.118 -3.369 0.917; H -1.922 -2.299 2.109; H -2.867 -0.812 -1.193; H -3.563 -1.506 0.296; H -2.768 -2.570 -0.899", "run_times": ["ωB97X-D3(BJ) relaxations of a neutral species, with its vibrations, and its single points in four functionals and with spin–orbit coupling, and its ions at that structure, its Hartree–Fock orbitals and its dipole in small fields, in PySCF (21 atoms): 2,059 s on 8 vCPUs (AMD EPYC).", "ωB97X-D3(BJ) single points of a neutral and its cation, with the neutral's Hartree–Fock orbitals and G0W0 levels, in PySCF (21 atoms): 148 s on 8 vCPUs (Intel Xeon)."]}